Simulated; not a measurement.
{"formula": "YVO4", "space_group": "I4_1/amd", "property": "the optical frequencies, with the atoms that move in each", "method": {"name": "lattice dynamics at Γ, starting from the crystal as relaxed in r²SCAN+D4", "program": "our DFT code", "run_in": "r²SCAN+D4", "as_run": ["Our DFT code calculated the vibrations at Γ from displacements in r²SCAN+D4, for the relaxed crystal."], "in_general": "The harmonic frequencies at the zone centre of the primitive cell are calculated in the ground state's own method and magnetic order, for a metal or an insulator. They leave out the longitudinal shift, anharmonicity and the rest of the zone, so they can't show that a crystal is stable. Against 15 or more crystals' measurements, r²SCAN's and HSE06's highest frequency was typically 2 or 3% off, more if soft. Our DFT code gives the force constants, or VASP the forces on displaced atoms, from which our own scripts take them. The scripts impose the crystal's symmetry and the acoustic sum rule, and find the modes."}, "notes": ["Our DFT code calculated the vibrations at Γ from displacements in r²SCAN+D4, for the relaxed crystal."], "values": {"lowest_optical_vibration_at_Γ_in_cm⁻¹": 87, "highest_vibration_at_Γ_without_the_longitudinal_shift_in_cm⁻¹": 920}, "structure": {"origin_choice": 2, "cell": {"a": 7.109, "c": 6.276}, "sites": [["Y", "4a", 0, 0.75, 0.125], ["V", "4b", 0, 0.25, 0.375], ["O", "16h", 0, 0.0657, 0.2013]], "relaxed_in": "r²SCAN+D4", "starting_structure": "a measured one from the Crystallography Open Database"}, "notes_on_the_results": {"notes": ["Optical vibrations at Γ in cm⁻¹, each with the element that has the largest share of its kinetic energy: 87 (100% O), 138 (×2, 42% Y), 160 (86% Y), 164 (×2, 71% O), 179 (100% O), 199 (×2, 40% O), 234 (52% Y), 262 (×2, 44% O), 264 (×2, 82% O), 265 (100% O), 268 (49% O), 313 (×2, 79% O), 350 (100% O), 383 (100% O), 392 (×2, 87% O), 455 (65% O), 457 (100% O), 492 (79% O), 799 (×2, 68% O), 827 (62% O), 836 (68% O), 854 (×2, 70% O), 904 (100% O), 920 (100% O). In a polar crystal these are the transverse frequencies.", "Each element's frequency in cm⁻¹, if one of its atoms moved in every primitive cell, all in step, with the other atoms held, as a root mean square over sites and directions: Y 187, V 518 and O 504. The root mean square of all the frequencies at Γ, with the three acoustic ones as zero, is 469 cm⁻¹."]}, "run_times": {"this_calculation": ["Our DFT code, r²SCAN+D4 finite-difference Γ-point phonons with their ground state (12 atoms, 4×4×4 k-mesh): 27 s on 16 vCPUs (AMD EPYC)."]}}